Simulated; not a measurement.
{"property": "formation energy and charge levels of a defect in a 2D semiconductor or insulator", "host": "monolayer h-BN (honeycomb)", "formula": "BN", "defect": "Ta on a site of B beside an adatom of H", "symbol": "Ta_B–H_ad", "series": ["Atoms on a site of B, beside an adatom of H, in monolayer h-BN, with what is put in changing", "Monolayers with Ta on the site of a cation beside H as an adatom, with the host changing"], "method": "Plane-wave PAW DFT in our DFT code, on a free-standing monolayer that repeats only in its plane, with no symmetry and no vibrations. r²SCAN+rVV10 made 81 rough relaxations in a cell of 50 sites at one k-point, from different sites, remade bonds, random moves and net spins, and from the lowest neutral shapes among 120 relaxations in a learned potential. The search had no starts from the learned potential PET-MAD. In 3,051 other cases its starts gave a neutral form over 0.1 eV (4% of a typical gap) below the other first starts' in 1.0%, and such a form of another defect in 2.4%. That test covered only neutral states. r²SCAN+rVV10 relaxed the lowest few at each charge in the main cell of 162 sites at Γ, and HSE06, which has no dispersion here, relaxed the lowest few of those, and each charge's shape at the next. r²SCAN+rVV10 also tried HSE06's lowest. rev-vdW-DF2 relaxed only r²SCAN+rVV10's lowest, or failing that HSE06's. Each of these three functionals has its own lattice, which is held. Forces were brought under 0.025 eV/Å. The charges from −2 to +2 were tried. The screened hybrid is a single point on HSE06's structure. It is r²SCAN with a share of exact exchange that follows the sheet's calculated screening, from 18% at short range to 100% at long range. Spin–orbit coupling is only in the values that name it, which are single points with any moment along the normal. Each listed charge's lowest state in the main cell was tested by our DFT code's search for lower electronic states. A charged cell is corrected to a lone defect by our own form of the dielectric-slab correction (after Komsa and others, Phys. Rev. X 4, 031044), with r²SCAN+rVV10's static polarisabilities and the far atoms' potentials.", "lab_check_and_known_error": "This kind missed its lab check for levels, sites and ionisation energies, and passed it for the type of doping. The levels were measured by tunnelling in Mo and W dichalcogenides on substrates, while these sheets are free, and are themselves uncertain by 0.1 to 0.35 eV. With spin–orbit shifts added, HSE06's one-electron levels missed 21 measured depths by 0.30 eV on average (14% of the gap, against a mark of 10%), mostly by being shallower, and ordered 87% of clearly different pairs rightly. Its charge transition levels missed 12 by 0.29 eV (15%), the screened hybrid's by 0.27 (14%), and both ordered only 55% rightly. HSE06 had the measured type of doping in 24 of 26 cases, and the site, shape or spin in 10 of 14, some of them measured on thicker crystals, and two hosts' ionisation energies missed by 3% on average. Before doubtful measurements were set aside those were 25 of 29, 10 of 15 and, for three hosts, 6%. No formation energy was checked against a measurement. In r²SCAN+rVV10, and mostly in Mo and W dichalcogenides, a cell about twice as large moved formation energies and levels by 0.02 eV on average (under 1% of the mean energy or gap), though a shallow carrier's can move by 0.2. In that functional VASP repeated 49 formation energies to 0.02 eV on average (0.7% of their mean size), and 99 levels to under 0.01 eV (0.3% of the gap). In 59 cases from across this kind, a search with three times the starts found an HSE06 state that was over 0.1 eV lower (4% of a typical gap) at 10 of 195 charges, by up to 0.85 eV, though at none in a Mo or W dichalcogenide.", "definitions": "A defect counts as named while its guests stay near their sites and no other atom leaves its own by most of a bond. Other defects of the same atoms, such as swaps, weren't searched in full. Charge transition levels are thermodynamic, between the lowest shapes and spins found at each charge, and include the weakly screened energy of charging a sheet in vacuum. Of the band gaps, only the screened hybrid's and G₀W₀'s have that energy too, so a level just beyond another method's edge (a negative depth) can be inside a free sheet's gap. The screened hybrid's depths can be a few tenths of an eV too large, as its gap is mostly wider than G₀W₀'s and lacks spin–orbit coupling. A substrate or a dielectric would narrow the gap, and make donors and acceptors shallower. A carrier spreads over the cell if its mean weight on the outer half of the atoms is over 60% of that on all. A charge that is only such a carrier isn't counted, and a method that doesn't hold a charge has no value for its levels. A defect that is positive at mid-gap acts as a donor, and one that is negative as an acceptor, while a neutral one may still be a deep trap. There two charges are given where a level lies within 0.1 eV, and a neutral defect's spread carrier counts as given up. The screening length is 2π times the in-plane polarisability. One-electron levels are Kohn–Sham eigenvalues above that method's valence band, aligned by the far atoms with no charge correction. They're among the ten bands on either side of the last filled one, less those that spread over the cell. Without spin or spin–orbit coupling each holds two electrons. HSE06's solid reservoirs have r²SCAN+rVV10's cells, which are scaled to its own minimum unless they hold layers, chains or molecules. In a limit that is rich in one of the host's elements, the monolayer sets the other's, and no further compound is considered. A method in which the monolayer is unstable against its elements has no such limits. Heights count from the bent sheet, and nearest atoms are in Å from the defect's middle, with z along the normal. Moments are Hirshfeld's. A small v is a vacancy.", "notes": ["The bottom of this sheet's conduction band is a weakly bound state near the vacuum level, so depths from it are less sure.", "Ta_B–H_ad(+1) bends or strains the whole cell, so its energy depends on the cell's size.", "Ta_B–H_ad(-1) bends or strains the whole cell, so its energy depends on the cell's size.", "In r²SCAN+rVV10 the level to the charge +2 lies well inside the valence band, and isn't listed.", "At the charge -2, HSE06 didn't hold a further electron at the defect."], "host_values": {"lattice_constants_Å": {"HSE06": [2.495], "r²SCAN+rVV10": [2.499], "rev-vdW-DF2": [2.509]}, "bonds_in_HSE06_Å": {"B–N": [1.44]}, "band_gap_eV": {"HSE06": 5.67, "screened hybrid": 7.72, "r²SCAN+rVV10": 5.21, "rev-vdW-DF2": 4.36, "r²SCAN+rVV10 with spin–orbit coupling": 5.21, "G₀W₀ from r²SCAN, on HSE06's structure": 7.34}, "valence_band_from_the_vacuum_eV": {"HSE06": -6.57, "screened hybrid": -7.85, "r²SCAN+rVV10": -6.04, "rev-vdW-DF2": -5.97, "r²SCAN+rVV10 with spin–orbit coupling": -6.04}, "static_screening_length_in_r²SCAN+rVV10_Å": 8.6, "formation_energy_eV_per_formula_unit": {"HSE06": -2.67, "r²SCAN+rVV10": -2.69, "rev-vdW-DF2": -2.55}}, "formation_energy_when_neutral_eV": {"caution": "Some of these results are doubtful; see the notes after them.", "from bcc Ta, H₂ gas and α-B": {"HSE06": 5.06, "r²SCAN+rVV10": 5.12, "rev-vdW-DF2": 5.17}, "on the two limits": "They are lower bounds, since a guest's own compounds with the host's elements may form first, which can raise them by several eV.", "B-rich, with Ta from bcc Ta and H from H₂ gas": {"HSE06": 5.06, "r²SCAN+rVV10": 5.12, "rev-vdW-DF2": 5.17}, "N-rich, with Ta from bcc Ta and H from H₂ gas": {"HSE06": 2.39, "r²SCAN+rVV10": 2.43, "rev-vdW-DF2": 2.62}, "notes_on_the_results": {"caution": ["The defect bends or strains the whole cell, so its energies depend on the cell's size, and a substrate would change them."]}}, "energy_to_part_it_into_its_two_neutral_defects_eV": {"HSE06": 3.64, "r²SCAN+rVV10": 3.62, "rev-vdW-DF2": 3.71}, "charge_with_the_Fermi_level_at_mid_gap": {"HSE06": "0", "screened hybrid": "0", "r²SCAN+rVV10": "0", "rev-vdW-DF2": "0"}, "charges_stable_within_the_gap": {"HSE06": [1, 0, -1], "screened hybrid": [1, 0, -1]}, "charge_transition_levels": [{"transition": "(+1/0)", "from_the_vacuum_eV": {"HSE06": -4.17, "screened hybrid": -4.28, "r²SCAN+rVV10": -4.07, "rev-vdW-DF2": -4.16, "r²SCAN+rVV10 with spin–orbit coupling": -4.08}, "above_the_valence_band_eV": {"HSE06": 2.4, "screened hybrid": 3.57, "r²SCAN+rVV10": 1.97, "rev-vdW-DF2": 1.82, "r²SCAN+rVV10 with spin–orbit coupling": 1.96}, "below_the_conduction_band_eV": {"HSE06": 3.27, "screened hybrid": 4.15, "r²SCAN+rVV10": 3.24, "rev-vdW-DF2": 2.55, "r²SCAN+rVV10 with spin–orbit coupling": 3.24}}, {"transition": "(0/-1)", "caution": "Some of these results are doubtful; see the notes after them.", "from_the_vacuum_eV": {"HSE06": -1.35, "screened hybrid": -1.42, "r²SCAN+rVV10": -1.34, "rev-vdW-DF2": -1.57, "r²SCAN+rVV10 with spin–orbit coupling": -1.32}, "above_the_valence_band_eV": {"HSE06": 5.22, "screened hybrid": 6.43, "r²SCAN+rVV10": 4.7, "rev-vdW-DF2": 4.4, "r²SCAN+rVV10 with spin–orbit coupling": 4.72}, "below_the_conduction_band_eV": {"HSE06": 0.45, "screened hybrid": 1.29, "r²SCAN+rVV10": 0.5, "rev-vdW-DF2": -0.04, "r²SCAN+rVV10 with spin–orbit coupling": 0.49}, "notes_on_the_results": {"caution": ["In rev-vdW-DF2 electrons reach far into the cell's vacuum, so that state may not be bound."]}}], "agreement_of_the_methods": "HSE06, r²SCAN+rVV10 and rev-vdW-DF2 agree on the sign of the formation energy from the elements, and span 0.11 eV, or 2% of the largest. HSE06, screened hybrid, r²SCAN+rVV10 and rev-vdW-DF2 agree on its charge at mid-gap. From the vacuum, the 4 functionals' (+1/0) levels span 0.21 eV, or 4% of HSE06's gap. From the vacuum, the 4 functionals' (0/-1) levels span 0.23 eV, or 4% of HSE06's gap.", "states": [{"charge": 1, "method": "HSE06", "net_spin_μB": 0, "structure": "One Ta lies 1.14 Å along the normal from a site of B, with 1 H at 1.80 Å, 3 N at 1.88 Å and 6 B at 2.88 Å. One H lies 2.93 Å from the sheet's middle plane, in line with a site of B along the normal, with 1 Ta at 1.80 Å. The sheet bends by 0.9 Å across the cell. The Ta and the H are 1.80 Å apart.", "Bader_charges_e": ["Ta +2.55", "H -0.50"], "one_electron_levels_in_the_gap_eV": {"HSE06": ["3.30 (×2): empty, 53% on Ta, 23% on N, 16% on B, 8% on H", "4.60 (×2): empty, 32% on Ta, 30% on N, 21% on H, 17% on B", "4.80: empty, 33% on Ta, 28% on N, 24% on B, 15% on H", "5.44: empty, 75% on B, 24% on N"], "r²SCAN+rVV10 with spin–orbit coupling": ["2.38 (×2): empty", "2.53 (×2): empty", "3.76 (×2): empty", "4.00 (×2): empty", "4.08 (×2): empty", "4.68 (×2): empty", "4.96 (×4): empty", "5.10 (×2): empty", "5.20 (×2): empty"]}, "charge_correction_eV": 0.9, "nearest_atoms": ["Ta 0.00 0.00 1.97", "H -0.01 0.00 3.77", "N 0.00 1.66 1.10", "N 1.44 -0.83 1.09", "N -1.43 -0.82 1.09", "B -2.59 0.00 0.72", "B -1.30 -2.24 0.71", "B -1.29 2.25 0.72", "B 1.31 -2.24 0.72", "B 2.60 0.00 0.72", "B 1.30 2.25 0.72", "N -2.50 1.45 0.66", "N 0.00 -2.89 0.66", "N 2.51 1.45 0.67"]}, {"charge": 0, "method": "HSE06", "net_spin_μB": 1, "structure": "One Ta lies 1.31 Å along the normal from a site of B, with 1 H at 1.83 Å, 3 N at 1.94 (×2) and 1.97 Å and 6 B at 2.90 (×2) and 2.94 (×4) Å. One H lies 3.14 Å from the sheet's middle plane, in line with a site of B along the normal, with 1 Ta at 1.83 Å. The sheet bends by 0.9 Å across the cell. The Ta and the H are 1.83 Å apart.", "largest_moments_μB": ["Ta 0.79"], "Bader_charges_e": ["Ta +2.23", "H -0.59"], "one_electron_levels_in_the_gap_eV": {"HSE06": ["2.90: up, filled, 60% on Ta, 22% on N, 11% on B, 6% on H", "4.64: up, empty, 56% on Ta, 20% on N, 15% on B, 9% on H", "5.41: up, empty, 32% on N, 29% on B, 26% on Ta, 13% on H", "5.51: up, empty, 28% on N, 26% on Ta, 24% on H, 22% on B", "5.60: up, empty, 29% on N, 26% on Ta, 25% on B, 21% on H", "4.98: down, empty, 54% on Ta, 20% on N, 16% on B, 9% on H", "5.57: down, empty, 34% on B, 34% on N, 20% on Ta, 12% on H", "5.60: down, empty, 37% on Ta, 27% on B, 25% on N, 10% on H"], "r²SCAN+rVV10 with spin–orbit coupling": ["2.92: filled", "3.72: empty", "4.06: empty", "4.63: empty", "4.74: empty", "4.80: empty", "4.91: empty", "4.98: empty", "5.02: empty", "5.16: empty"]}, "nearest_atoms": ["Ta -0.02 -0.01 2.17", "H 0.07 0.04 4.00", "N -1.45 -0.83 1.07", "N 1.39 -0.88 1.15", "N -0.07 1.64 1.15", "B -1.33 -2.22 0.73", "B -2.59 -0.04 0.73", "B 1.20 2.20 0.75", "B 2.51 -0.05 0.75", "B -1.32 2.22 0.75", "B 1.26 -2.25 0.75", "N 2.44 1.41 0.69", "N -2.55 1.43 0.69", "N -0.04 -2.92 0.69"]}, {"charge": -1, "method": "HSE06", "net_spin_μB": 2, "structure": "One Ta lies 1.47 Å along the normal from a site of B, with 1 H at 1.88 Å, 3 N at 2.03 Å and 6 B at 2.99 Å. One H lies 3.35 Å from the sheet's middle plane, in line with a site of B along the normal, with 1 Ta at 1.88 Å. The sheet bends by 1.0 Å across the cell. The Ta and the H are 1.88 Å apart.", "largest_moments_μB": ["Ta 1.60"], "Bader_charges_e": ["Ta +1.83", "H -0.67"], "one_electron_levels_in_the_gap_eV": {"HSE06": ["0.11: up, filled, 79% on N, 10% on B, 5% on H, 5% on Ta", "0.51 (×2): up, filled, 80% on N, 14% on B, 5% on Ta", "0.87: up, filled, 69% on H, 19% on N, 9% on Ta", "4.50 (×2): up, filled, 63% on Ta, 18% on N, 10% on B, 8% on H", "0.16: down, filled, 81% on N, 11% on B", "0.59 (×2): down, filled, 82% on N, 15% on B", "0.95: down, filled, 74% on H, 16% on N, 8% on Ta"], "r²SCAN+rVV10 with spin–orbit coupling": ["0.10: filled", "0.13: filled", "0.41: filled", "0.47: filled", "0.57: filled", "0.67: filled", "0.94: filled", "1.02: filled", "4.26: filled", "4.44: filled"]}, "charge_correction_eV": 0.99, "nearest_atoms": ["Ta 0.00 0.00 2.37", "H 0.00 0.00 4.25", "N 1.43 -0.82 1.18", "N -1.43 -0.82 1.18", "N 0.00 1.65 1.19", "B 1.29 -2.18 0.79", "B 2.53 -0.03 0.79", "B -2.53 -0.03 0.79", "B -1.29 -2.18 0.79", "B -1.24 2.21 0.79", "B 1.24 2.21 0.79", "N 2.50 1.45 0.73", "N -2.50 1.45 0.73", "N 0.00 -2.89 0.73"]}], "lowest_neutral_shapes_of_the_search": [{"method": "r²SCAN+rVV10, roughly, in the small cell", "above_the_lowest_eV": 0.0, "net_spin_μB": 1, "structure": "One Ta lies 1.31 Å along the normal from a site of B, with 1 H at 1.83 Å, 3 N at 1.94 (×2) and 1.98 Å and 6 B at 2.88 (×2) and 2.95 (×4) Å. One H lies 3.13 Å from the sheet's middle plane, in line with a site of B along the normal, with 1 Ta at 1.83 Å. The sheet bends by 0.6 Å across the cell. The Ta and the H are 1.83 Å apart."}, {"method": "r²SCAN+rVV10, roughly, in the small cell", "above_the_lowest_eV": 1.36, "net_spin_μB": 1, "structure": "One Ta lies 1.18 Å along the normal and 0.09 Å sideways from a site of B, with 3 N at 1.83 and 1.90 (×2) Å and 6 B at 2.87 (×2), 2.88 (×2), 2.91 and 2.95 Å. One H lies 1.48 Å from the sheet's middle plane, leaning from its nearest atom, with 1 B at 1.23 Å. The sheet bends by 0.5 Å across the cell. The Ta and the H are 3.40 Å apart."}, {"method": "r²SCAN+rVV10, roughly, in the small cell", "above_the_lowest_eV": 2.19, "net_spin_μB": 3, "structure": "One Ta lies 1.50 Å along the normal and 0.21 Å sideways from a site of B, with 3 N at 1.99 (×2) and 2.36 Å and 6 B at 2.94 (×3) and 2.97 (×3) Å. One H lies 0.90 Å along the normal and 0.63 Å sideways from a site of B, with 1 N at 1.01 Å. The sheet bends by 0.3 Å across the cell. The Ta and the H are 2.51 Å apart."}], "run_times": ["r²SCAN+rVV10 single point in our DFT code (50 atoms): 9 s on 4 vCPUs (AMD EPYC).", "r²SCAN+rVV10 rough relaxations of the search, up to eight in turn, in our DFT code, 15 runs (51 atoms): 84 to 10,602 s each on 4 vCPUs (AMD EPYC 9755).", "relaxations with a learned potential, and not DFT (51 atoms): 9 s on one shared H100.", "r²SCAN+rVV10 single point in our DFT code, 5 runs (162 to 163 atoms): 28 to 285 s each on 16 vCPUs (AMD EPYC, AMD EPYC 9755, Intel Xeon 6975P-C).", "r²SCAN+rVV10 relaxation in our DFT code, 8 runs (163 atoms): 298 to 3,546 s each on 16 vCPUs (AMD EPYC 9755, Intel Xeon Platinum 8488C).", "HSE06 single point in our DFT code (162 atoms): 16 s on one H200.", "HSE06 relaxation in our DFT code, 9 runs (163 atoms): 13 to 55 s each on one H100.", "HSE06 search for a lower electronic state in our DFT code, 3 runs (163 atoms): 36 to 74 s each on one H100.", "r²SCAN+rVV10 search for a lower electronic state in our DFT code, 3 runs (163 atoms): 203 to 664 s each on 16 vCPUs (AMD EPYC 9755, Intel Xeon 6975P-C).", "screened hybrid single point in our DFT code (162 atoms): 33 s on one H200.", "screened hybrid single point with a search for a lower electronic state in our DFT code, 3 runs (163 atoms): 39 to 194 s each on one H100.", "rev-vdW-DF2 single point in our DFT code (162 atoms): 27 s on 16 vCPUs (AMD EPYC).", "rev-vdW-DF2 relaxation with a search for a lower electronic state in our DFT code, 3 runs (163 atoms): 239 to 1,039 s each on 16 vCPUs (AMD EPYC 9755).", "r²SCAN+rVV10 spin–orbit single point in our DFT code (162 atoms): 14 s on one H200.", "r²SCAN+rVV10 spin–orbit single point with a search for a lower electronic state in our DFT code, 3 runs (163 atoms): 17 to 33 s each on one H100."]}